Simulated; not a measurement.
{"formula": "Cd(NH2)I", "space_group": "Pmma", "property": "Bader charges", "method": {"name": "r²SCAN+rVV10, with Bader's analysis of the density", "program": "our DFT code", "known_error": "In our tests on over 100 crystals, our DFT code's and VASP's mean charges of an element differed by 0.01 e in the median, and by about 0.3 e at most, in perchlorates, where our DFT code's match a calculation with all the electrons."}, "notes": ["A Bader charge is not an oxidation state: in a salt it's usually smaller, and in an alloy it also counts how the atoms share the space.", "Our own script averages the atoms' charges, and gives any maximum of the density on a bond between two like atoms of a non-metal or metalloid to those atoms.", "The values leave out spin–orbit coupling.", "The remaining notes are on the crystal's structure and ground state.", "The gap in r²SCAN+rVV10 is typically 20 to 30% too narrow, by our tests."], "values": {"mean_charges_e": {"Cd": 1.04, "N": -1.22, "H": 0.39, "I": -0.6}, "mean_basin_volumes_Å3": {"Cd": 18.8, "N": 16.4, "H": 4.4, "I": 47.9}}, "structure": {"cell": {"a": 6.828, "b": 4.448, "c": 6.067}, "sites": [["Cd", "2a", 0, 0, 0], ["N", "2e", 0.25, 0, 0.2134], ["H", "4k", 0.25, 0.1815, 0.316], ["I", "2f", 0.25, 0.5, 0.7367]], "relaxed_in": "r²SCAN+rVV10", "starting_structure": "a calculated one, made by putting other elements into a structure from the Materials Project or the Crystallography Open Database and relaxing it with the learned potential PET-OMat"}, "ground_state": {"method": "r²SCAN+rVV10", "program": "our DFT code", "energy_above_hull_meV_per_atom": 11, "magnetic_order": "none"}, "run_times": {"this_property": ["Our DFT code, r²SCAN+rVV10 single point with Bader charges (10 atoms, 192 k-points): 27 s on 4 vCPUs (Intel Xeon)."]}}